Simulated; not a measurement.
{"material": "amorphous SiO₂/largely crystalline HfO₂ with an oxide layer of 75% Mg and 25% W", "family": "dipole layers between amorphous silica and largely crystalline hafnia", "design": {"dopant": "Mg", "codopant": "W", "share": 25}, "added_cations_1e14_per_cm2": {"Mg": 5.44, "W": 1.81}, "method": "Learned potentials made this structure. NEP89 quenched the two films, and PET-MAD relaxed them, and then, with every mass set to 25 u, melted the middle of the stack at 5000 K, held it at 3200 K for 4.5 ps, cooled it to 1400 K in 9 ps and then to 100 K, and relaxed it. r²SCAN at 500 eV (PAW, Γ point, dipole correction) then relaxed it for up to 12 steps, towards 0.12 eV/Å. Atoms tagged 0 stayed where the potentials put them, and those tagged 2 moved as one body. The undoped stacks' and crystalline oxides' values were calculated beforehand in the DFT code, with the same PAW files. A threshold shift is the vacuum step of a blank, which is the same stack with a layer of HfO₂, less this stack's.", "check_against_measurements": "This method missed its check: for six elements, differences between mean shifts were 0.32 V off, where 0.25 was allowed and predicting no change gives 0.44. That supports a large change's direction, and not its size. The other quantities are unchecked. No measured shift was compared for W.", "limits": "There is no silicon channel, gate metal or fixed charge, and the layer was put at the interface by hand. The potentials have no explicit long-range electrostatics. PET-MAD's energies favour large dipoles more than r²SCAN's do, so it probably exaggerates differences between layers. The slab's free faces can set its gap. The melt's height is fixed by an assumed volume for each oxide, which the added thickness mostly repeats.", "note": "This is one small glass. Its step scatters from glass to glass by 0.6 to 1.2 V, depending on the layer, so only the mean of many is a prediction. A state's shares are as the DFT code divides it among the atoms, and another division would give other shares.", "zero_of_the_shifts": "The blank only adds HfO₂ to HfO₂, which should shift nothing, yet its vacuum step lies 0.26 ± 0.05 V from that of the stack with no layer, for an unknown cause. So the zero of these shifts is unsure by about that much, and those from the blank were mostly more negative than the measured ones. This layer's mean shift is negative from the blank and positive from the stack with no layer, so the calculation doesn't show which way it moves a threshold.", "threshold_shift_of_all_cells_V": {"mean": -0.252, "standard_error": 0.067, "cells": 127, "mean_from_the_stack_with_no_layer": 0.016}, "r2SCAN": {"vacuum_step_hafnia_less_silica_eV": -0.564, "slab_gap_eV": 3.346, "highest_filled_state_shares": {"O": 0.96, "Si": 0.0, "Hf": 0.04, "Mg": 0.0, "W": 0.0}, "lowest_empty_state_shares": {"O": 0.41, "Si": 0.01, "Hf": 0.03, "Mg": 0.01, "W": 0.54}, "threshold_shift_V": -0.665, "largest_force_left_eV_per_angstrom": 1.369, "dopants": {"Mg": {"effective_coordination_number": 4.16, "oxygen_bond_angstrom": 2.01, "share_of_its_oxygens_on_Si": 0.5, "share_of_its_oxygens_on_Hf": 0.5}, "W": {"effective_coordination_number": 4.58, "oxygen_bond_angstrom": 1.845, "share_of_its_oxygens_on_Si": 0.2, "share_of_its_oxygens_on_Hf": 0.5}}, "Si_O_Si_bridges": 43, "oxygens_on_one_Si": 10, "O_O_bonds": 0}, "structure_from_the_learned_potentials": {"cell_angstrom": [10.5, 10.5, 29.0], "elements": "O Si O O Si Si O O O O O Si O Si O Si O O Si O O O O Si Si O Si O Si O Si O O O Si Si O O Si O O O Si O Si O Si Si Si O O O Si Si O O O Si O O O O O O O Si O O O O O O O O O Hf Hf O O O O O O O O Hf O O O O O O O Hf O O O O O O Hf Hf O O O O Hf O Hf Hf O O O Hf Hf O O O O Hf O O O Hf O Hf O O O Hf Hf Hf O Hf O Hf O Hf Hf Hf Hf O O Hf Mg O Mg O Mg O W Mg W O O Mg O O O O O Mg O O", "tags": "10000011001001100010110110111100101010111001000100110000111000100000101021221112222212211222121221111221111112211112122111212222222222111122111111111111111111111111", "positions_angstrom": [[8.288, 9.374, 9.81], [5.124, 1.172, 6.358], [5.323, 3.706, 8.696], [8.865, 1.651, 6.061], [7.66, 2.62, 6.58], [10.136, 1.412, 7.031], [8.135, 1.369, 12.906], [1.679, 9.712, 10.529], [8.237, 4.099, 6.327], [4.528, 6.225, 8.702], [0.639, 8.079, 12.393], [8.641, 9.618, 8.188], [7.549, 8.554, 5.336], [2.132, 5.979, 15.668], [2.838, 3.728, 12.498], [0.167, 6.698, 8.722], [8.772, 8.165, 7.486], [3.753, 8.69, 9.163], [2.972, 10.06, 9.578], [9.89, 0.076, 7.909], [9.225, 4.045, 10.334], [2.213, 2.496, 15.018], [0.75, 8.021, 7.926], [0.32, 6.667, 11.675], [1.16, 9.609, 12.064], [2.434, 0.303, 8.221], [7.129, 8.726, 10.805], [7.401, 7.833, 12.118], [2.179, 4.154, 11.1], [3.376, 4.395, 10.092], [5.025, 7.752, 8.746], [9.002, 6.321, 5.517], [6.251, 1.737, 10.367], [10.246, 2.674, 8.059], [9.542, 1.439, 12.173], [6.013, 2.256, 8.892], [0.038, 0.205, 12.48], [3.163, 4.462, 7.298], [10.168, 2.842, 9.706], [1.626, 5.69, 11.52], [6.103, 9.85, 11.498], [3.552, 1.296, 5.977], [1.809, 5.321, 6.996], [6.854, 4.179, 15.145], [9.44, 5.14, 6.546], [1.423, 5.681, 8.549], [2.34, 0.419, 6.612], [9.089, 4.201, 11.955], [8.935, 7.883, 5.877], [7.305, 10.165, 7.463], [3.926, 0.502, 10.524], [7.662, 4.195, 12.666], [4.047, 4.688, 8.69], [1.264, 8.144, 6.376], [5.156, 1.198, 7.996], [0.493, 4.634, 6.276], [6.195, 7.841, 9.823], [5.34, 0.785, 11.308], [9.606, 1.551, 10.528], [9.471, 5.82, 8.023], [0.996, 1.225, 6.206], [10.416, 8.448, 5.473], [9.652, 5.718, 12.344], [2.024, 6.709, 6.13], [6.22, 2.295, 5.868], [6.49, 9.203, 6.415], [7.465, 2.416, 8.184], [5.609, 8.139, 7.27], [10.276, 7.068, 10.212], [2.268, 9.375, 6.089], [1.144, 3.191, 10.321], [5.518, 10.246, 5.68], [4.421, 4.998, 23.614], [5.846, 4.943, 20.042], [6.906, 10.247, 21.846], [8.381, 3.248, 23.233], [9.466, 6.654, 19.496], [5.338, 8.708, 19.74], [1.358, 5.512, 16.923], [1.656, 3.244, 21.848], [4.424, 8.496, 23.611], [6.903, 3.249, 21.851], [9.628, 3.256, 21.646], [4.424, 1.497, 23.611], [2.576, 10.033, 19.248], [5.791, 4.998, 22.141], [4.381, 10.25, 21.654], [1.397, 5.41, 14.327], [9.661, 9.794, 15.468], [1.656, 6.744, 21.85], [1.981, 1.492, 23.661], [9.676, 1.5, 23.6], [8.534, 2.234, 18.443], [0.542, 4.995, 22.133], [10.281, 2.268, 15.868], [7.235, 8.499, 23.662], [1.98, 4.992, 23.663], [0.334, 1.464, 20.096], [0.43, 0.35, 17.554], [5.774, 1.62, 19.951], [6.804, 2.529, 14.034], [0.546, 8.494, 22.13], [4.377, 6.75, 21.655], [8.507, 4.67, 19.346], [9.744, 7.317, 17.488], [1.16, 3.083, 18.164], [9.045, 0.998, 16.755], [2.394, 9.953, 13.069], [6.86, 8.736, 18.111], [0.546, 1.494, 22.13], [7.236, 1.497, 23.661], [3.643, 1.552, 17.721], [3.287, 6.045, 18.966], [0.656, 10.136, 19.364], [6.881, 3.356, 19.35], [1.981, 8.496, 23.661], [8.491, 9.83, 17.915], [6.905, 6.747, 21.851], [1.658, 10.245, 21.845], [5.426, 1.75, 16.802], [7.734, 7.526, 19.422], [5.766, 6.801, 17.567], [9.674, 5.0, 23.607], [10.09, 3.225, 19.407], [9.676, 8.496, 23.602], [8.382, 6.746, 23.234], [4.376, 3.253, 21.656], [9.629, 6.748, 21.646], [7.234, 4.997, 23.664], [3.126, 3.243, 23.24], [8.382, 10.246, 23.231], [5.793, 1.497, 22.139], [9.632, 10.248, 21.646], [3.128, 10.244, 23.237], [0.216, 8.287, 19.964], [5.669, 5.587, 15.876], [5.916, 3.478, 17.647], [4.938, 6.616, 19.456], [3.128, 6.744, 23.24], [5.794, 8.498, 22.139], [4.436, 0.096, 19.406], [0.447, 5.069, 19.939], [6.171, 6.627, 14.335], [1.785, 1.684, 16.744], [1.908, 4.876, 18.584], [3.635, 7.586, 13.268], [0.65, 3.537, 14.564], [2.501, 10.304, 15.688], [3.012, 5.704, 13.242], [7.323, 8.279, 16.144], [9.104, 8.186, 16.022], [3.547, 2.278, 13.666], [3.097, 9.022, 14.573], [4.822, 9.389, 14.694], [5.185, 1.603, 12.681], [5.608, 8.146, 13.274], [7.311, 1.441, 15.733], [4.97, 2.324, 15.007], [3.724, 5.469, 15.389], [5.644, 10.378, 17.75], [10.083, 3.028, 12.67], [7.852, 6.279, 13.366], [9.204, 7.066, 14.671], [2.283, 7.649, 15.558]]}, "structure_after_r2SCAN": {"cell_angstrom": [10.5, 10.5, 29.0], "elements": "O Si O O Si Si O O O O O Si O Si O Si O O Si O O O O Si Si O Si O Si O Si O O O Si Si O O Si O O O Si O Si O Si Si Si O O O Si Si O O O Si O O O O O O O Si O O O O O O O O O Hf Hf O O O O O O O O Hf O O O O O O O Hf O O O O O O Hf Hf O O O O Hf O Hf Hf O O O Hf Hf O O O O Hf O O O Hf O Hf O O O Hf Hf Hf O Hf O Hf O Hf Hf Hf Hf O O Hf Mg O Mg O Mg O W Mg W O O Mg O O O O O Mg O O", "tags": "10000011001001100010110110111100101010111001000100110000111000100000101021221112222212211222121221111221111112211112122111212222222222111122111111111111111111111111", "positions_angstrom": [[8.297, 9.417, 9.794], [5.124, 1.172, 6.358], [5.323, 3.706, 8.696], [8.865, 1.651, 6.061], [7.66, 2.62, 6.58], [10.136, 1.412, 7.031], [8.058, 1.309, 12.799], [1.668, 9.672, 10.523], [8.237, 4.099, 6.327], [4.528, 6.225, 8.702], [0.652, 8.02, 12.386], [8.641, 9.618, 8.188], [7.549, 8.554, 5.336], [2.303, 5.945, 15.506], [2.877, 3.691, 12.447], [0.167, 6.698, 8.722], [8.772, 8.165, 7.486], [3.753, 8.69, 9.163], [2.949, 10.046, 9.579], [9.89, 0.076, 7.909], [9.248, 4.037, 10.252], [2.207, 2.472, 15.111], [0.75, 8.021, 7.926], [0.338, 6.61, 11.66], [1.136, 9.561, 12.059], [2.434, 0.303, 8.221], [7.15, 8.756, 10.76], [7.514, 7.89, 12.045], [2.174, 4.101, 11.073], [3.382, 4.358, 10.076], [5.025, 7.752, 8.746], [9.002, 6.321, 5.517], [6.236, 1.687, 10.353], [10.246, 2.674, 8.059], [9.484, 1.389, 12.089], [6.013, 2.256, 8.892], [-0.036, 0.129, 12.389], [3.163, 4.462, 7.298], [10.172, 2.803, 9.696], [1.626, 5.64, 11.42], [6.041, 9.803, 11.482], [3.552, 1.296, 5.977], [1.809, 5.321, 6.996], [6.945, 4.237, 15.054], [9.44, 5.14, 6.546], [1.423, 5.681, 8.549], [2.34, 0.419, 6.612], [9.086, 4.13, 11.878], [8.935, 7.883, 5.877], [7.305, 10.165, 7.463], [3.891, 0.5, 10.511], [7.624, 4.152, 12.518], [4.047, 4.688, 8.69], [1.264, 8.144, 6.376], [5.156, 1.198, 7.996], [0.493, 4.634, 6.276], [6.214, 7.848, 9.802], [5.299, 0.765, 11.3], [9.562, 1.495, 10.437], [9.471, 5.82, 8.023], [0.996, 1.225, 6.206], [10.416, 8.448, 5.473], [9.664, 5.64, 12.281], [2.024, 6.709, 6.13], [6.22, 2.295, 5.868], [6.49, 9.203, 6.415], [7.465, 2.416, 8.184], [5.609, 8.139, 7.27], [10.27, 7.07, 10.209], [2.268, 9.375, 6.089], [1.165, 3.11, 10.296], [5.518, 10.246, 5.68], [4.295, 4.76, 23.436], [5.633, 4.724, 19.846], [6.779, 10.009, 21.668], [8.254, 3.01, 23.055], [9.387, 6.431, 19.343], [5.204, 8.445, 19.601], [1.491, 5.037, 16.531], [1.529, 3.006, 21.669], [4.297, 8.258, 23.432], [6.776, 3.011, 21.672], [9.502, 3.018, 21.468], [4.297, 1.259, 23.432], [2.52, 9.794, 19.036], [5.664, 4.76, 21.962], [4.254, 10.012, 21.475], [1.547, 5.53, 14.14], [9.47, 9.524, 15.239], [1.529, 6.506, 21.671], [1.855, 1.254, 23.482], [9.549, 1.262, 23.421], [8.442, 1.915, 18.306], [0.416, 4.757, 21.954], [10.237, 2.087, 15.838], [7.109, 8.261, 23.483], [1.854, 4.754, 23.484], [0.258, 1.227, 19.925], [0.278, 0.057, 17.433], [5.687, 1.388, 19.792], [6.792, 2.559, 13.938], [0.419, 8.256, 21.952], [4.251, 6.512, 21.477], [8.386, 4.437, 19.153], [9.891, 7.078, 17.34], [1.07, 2.848, 18.048], [8.95, 0.766, 16.565], [2.353, 9.939, 13.078], [6.602, 8.363, 17.923], [0.419, 1.256, 21.951], [7.11, 1.259, 23.482], [3.593, 1.349, 17.647], [2.9, 6.029, 18.818], [0.636, 9.893, 19.247], [6.768, 3.145, 19.208], [1.855, 8.258, 23.483], [8.24, 9.384, 17.33], [6.778, 6.509, 21.673], [1.532, 10.007, 21.666], [5.352, 1.581, 16.613], [7.713, 7.39, 19.232], [5.444, 6.651, 17.546], [9.548, 4.762, 23.428], [9.955, 2.96, 19.253], [9.549, 8.258, 23.423], [8.255, 6.508, 23.056], [4.249, 3.015, 21.477], [9.502, 6.511, 21.467], [7.107, 4.759, 23.486], [3.0, 3.006, 23.061], [8.255, 10.008, 23.053], [5.666, 1.259, 21.961], [9.505, 10.01, 21.467], [3.002, 10.006, 23.059], [0.127, 8.06, 19.811], [5.856, 5.793, 15.604], [5.896, 3.227, 17.493], [4.6, 6.396, 19.362], [3.001, 6.506, 23.061], [5.667, 8.26, 21.96], [4.375, -0.103, 19.206], [0.314, 4.832, 19.739], [6.037, 6.529, 13.807], [1.722, 1.418, 16.676], [1.759, 4.634, 18.378], [3.58, 7.608, 13.165], [0.751, 3.796, 15.214], [2.521, 10.196, 15.64], [3.182, 5.66, 13.097], [7.204, 7.372, 16.107], [9.026, 7.937, 15.979], [3.486, 2.296, 13.674], [3.131, 8.922, 14.508], [4.857, 9.337, 14.609], [5.135, 1.565, 12.67], [5.606, 8.225, 13.038], [7.238, 1.363, 15.573], [4.974, 2.462, 14.922], [3.878, 5.443, 15.25], [5.561, 10.132, 17.57], [10.009, 2.931, 12.526], [7.852, 6.256, 13.141], [9.167, 6.855, 14.593], [2.415, 7.584, 15.644]]}, "run_times": ["melt and quench of 2 cells with the learned potential PET-MAD, 64 runs (164 atoms): 1,999 to 5,488 s each on 4 vCPUs (AMD EPYC, Intel Xeon).", "r²SCAN relaxation, 128 runs (164 atoms): 104 to 896 s each on 16 vCPUs (AMD EPYC, Intel Xeon).", "HSE06 single point, 4 runs (164 atoms): 408 to 715 s each on 16 vCPUs (AMD EPYC, Intel Xeon)."]}